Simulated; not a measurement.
{"material": "amorphous SiO₂/largely crystalline HfO₂ with an oxide layer of 75% Li and 25% Dy", "family": "dipole layers between amorphous silica and largely crystalline hafnia", "design": {"dopant": "Li", "codopant": "Dy", "share": 25}, "added_cations_1e14_per_cm2": {"Dy": 1.81, "Li": 5.44}, "method": "Learned potentials made this structure. NEP89 quenched the two films, and PET-MAD relaxed them, and then, with every mass set to 25 u, melted the middle of the stack at 5000 K, held it at 3200 K for 4.5 ps, cooled it to 1400 K in 9 ps and then to 100 K, and relaxed it. r²SCAN in our DFT code at 500 eV (PAW, Γ point, dipole correction) then relaxed it for up to 12 steps, towards 0.12 eV/Å. Atoms tagged 0 stayed where the potentials put them, and those tagged 2 moved as one body. The undoped stacks' and crystalline oxides' values were calculated beforehand in our DFT code, with the same PAW files. A threshold shift is the vacuum step of a blank, which is the same stack with a layer of HfO₂, less this stack's. The learned potential is poor for open 4f shells, so it melted Y in place of Dy, and only the DFT relaxation tells the two apart. There Dy is trivalent, with its 4f electrons held in the core, so their levels are left out of the gap.", "check_against_measurements": "This method missed its check: for six elements, differences between mean shifts were 0.32 V off, where 0.25 was allowed and predicting no change gives 0.44. That supports a large change's direction, and not its size. The other quantities are unchecked. Measured with Dy alone, in other stacks: about −0.25 V from a 1 nm cap, of which an unknown share reached the interface (Van Elshocht et al., Journal of Vacuum Science and Technology B 27, 209, 2009). No measured shift was compared for Li.", "limits": "There is no silicon channel, gate metal or fixed charge, and the layer was put at the interface by hand. The potentials have no explicit long-range electrostatics. PET-MAD's energies favour large dipoles more than r²SCAN's do, so it probably exaggerates differences between layers. The slab's free faces can set its gap. The melt's height is fixed by an assumed volume for each oxide, which the added thickness mostly repeats.", "note": "This is one small glass. Its step scatters from glass to glass by 0.6 to 1.2 V, depending on the layer, so only the mean of many is a prediction. A state's shares are as our DFT code divides it among the atoms, and another division would give other shares.", "caution": "Some of these results are doubtful; see the notes after them.", "zero_of_the_shifts": "The blank only adds HfO₂ to HfO₂, which should shift nothing, yet its vacuum step lies 0.26 ± 0.05 V from that of the stack with no layer, for an unknown cause. So the zero of these shifts is unsure by about that much, and those from the blank were mostly more negative than the measured ones.", "threshold_shift_of_all_cells_V": {"mean": -0.707, "standard_error": 0.075, "cells": 128, "mean_from_the_stack_with_no_layer": -0.443}, "r2SCAN": {"vacuum_step_hafnia_less_silica_eV": -0.324, "slab_gap_eV": 4.007, "highest_filled_state_shares": {"O": 0.95, "Si": 0.0, "Hf": 0.03, "Li": 0.01, "Dy": 0.01}, "lowest_empty_state_shares": {"O": 0.5, "Si": 0.08, "Hf": 0.41, "Li": 0.01, "Dy": 0.0}, "threshold_shift_V": -1.137, "largest_force_left_eV_per_angstrom": 0.081, "dopants": {"Dy": {"effective_coordination_number": 5.14, "oxygen_bond_angstrom": 2.236, "share_of_its_oxygens_on_Si": 0.33, "share_of_its_oxygens_on_Hf": 0.67}, "Li": {"effective_coordination_number": 2.94, "oxygen_bond_angstrom": 1.933, "share_of_its_oxygens_on_Si": 0.62, "share_of_its_oxygens_on_Hf": 0.5}}, "Si_O_Si_bridges": 42, "oxygens_on_one_Si": 12, "O_O_bonds": 0}, "structure_from_the_learned_potentials": {"cell_angstrom": [10.5, 10.5, 28.0], "elements": "O Si O O O O O O O O O O O Si Si Si O O Si Si O O O O Si Si O Si Si O Si O Si O O O O Si O Si Si O O O Si O O O O O Si O O O O O O O Si O Si O Si O O Si Si Si Si O O O Hf O O Hf Hf O O O O O O O O O O O O Hf O O O Hf O Hf O O O O O O Hf O Hf O O Hf Hf Hf O O Hf O O O Hf Hf O O O O Hf O Hf Hf O Hf O Hf O Hf O O Hf Hf O O O Hf O O O Hf Li Li O Li Li O O O Dy O Dy O Li Li", "tags": "01100111000100001100110111110001100100111000001010010110000111100011001111121122222111212221111211212221112211212222112211212122112221122211121211111111111111", "positions_angstrom": [[9.02, 7.674, 6.088], [9.012, 9.808, 11.826], [3.389, 7.654, 10.704], [6.569, 7.898, 8.698], [5.704, 0.952, 7.74], [5.61, 8.707, 11.524], [5.77, 4.441, 14.302], [2.443, 1.683, 9.842], [7.184, 9.766, 6.15], [5.627, 4.313, 5.522], [6.888, 3.154, 7.407], [1.92, 4.462, 10.306], [9.786, 10.264, 6.048], [10.114, 6.482, 6.426], [3.222, 9.884, 6.368], [6.782, 3.162, 5.779], [9.825, 9.413, 13.194], [2.778, 4.469, 13.897], [4.653, 4.762, 6.788], [9.652, 3.538, 6.063], [5.578, 6.255, 10.384], [1.483, 0.58, 13.577], [3.261, 10.345, 7.92], [5.721, 2.66, 9.77], [7.017, 4.139, 13.234], [2.069, 7.772, 9.815], [1.725, 9.437, 9.748], [0.482, 10.02, 14.265], [9.175, 4.836, 8.685], [6.327, 1.685, 5.288], [5.993, 0.391, 6.216], [6.82, 10.238, 9.842], [4.81, 7.294, 11.405], [0.166, 2.249, 5.921], [3.303, 5.57, 6.363], [0.323, 5.165, 12.467], [5.41, 5.811, 7.754], [2.508, 6.942, 6.78], [6.962, 8.306, 14.91], [5.281, 2.429, 11.3], [7.648, 8.927, 9.389], [2.224, 7.022, 8.373], [3.272, 8.268, 6.288], [9.987, 6.098, 8.018], [8.67, 9.215, 6.579], [1.891, 0.118, 5.747], [9.879, 0.333, 10.979], [4.352, 3.371, 7.624], [5.178, 0.839, 11.609], [10.084, 5.055, 5.616], [0.534, 0.724, 6.45], [9.86, 4.599, 10.125], [1.067, 7.062, 6.069], [1.297, 2.596, 12.0], [6.422, 3.126, 12.13], [8.748, 9.251, 8.2], [8.274, 3.358, 5.207], [9.363, 3.619, 7.646], [5.638, 2.512, 8.213], [3.818, 3.06, 11.545], [6.254, 10.163, 11.383], [4.683, 6.78, 12.905], [0.616, 5.34, 10.92], [4.597, 10.316, 5.648], [0.81, 0.624, 8.08], [6.348, 6.304, 8.954], [2.347, 3.01, 10.868], [1.482, 7.532, 15.692], [2.168, 0.381, 8.97], [7.698, 5.417, 8.949], [7.544, 10.335, 12.349], [0.886, 6.922, 10.536], [7.267, 7.418, 16.823], [1.909, 8.329, 17.112], [7.236, 8.501, 19.184], [1.977, 0.556, 22.36], [8.974, 9.585, 18.635], [5.256, 6.36, 16.106], [3.726, 6.955, 22.792], [3.726, 9.762, 22.733], [7.225, 9.764, 22.741], [7.228, 1.705, 22.791], [3.726, 4.512, 22.738], [0.325, 3.354, 19.092], [3.687, 3.381, 19.172], [9.108, 3.586, 16.957], [8.966, 4.559, 20.784], [0.238, 8.535, 19.221], [8.975, 7.28, 20.977], [8.976, 0.558, 22.363], [5.475, 9.807, 20.779], [5.197, 3.756, 17.012], [2.911, 6.701, 15.619], [1.7, 9.788, 18.631], [1.409, 8.726, 14.606], [1.977, 5.807, 22.365], [0.136, 5.794, 18.351], [0.542, 2.978, 15.024], [8.965, 9.808, 20.779], [3.801, 6.005, 18.551], [7.224, 4.514, 22.746], [5.475, 4.558, 20.784], [5.478, 0.557, 22.364], [5.553, 8.654, 17.184], [5.599, 4.732, 18.671], [3.681, 8.923, 18.992], [3.726, 1.703, 22.791], [0.227, 3.143, 21.265], [2.082, 2.58, 13.989], [1.81, 4.8, 18.688], [1.974, 4.554, 20.782], [7.278, 5.861, 18.278], [3.728, 8.392, 21.262], [1.977, 2.028, 20.973], [5.476, 7.28, 20.979], [1.974, 9.803, 20.778], [6.302, 6.632, 14.173], [4.029, 4.668, 15.417], [0.224, 9.762, 22.73], [0.227, 6.955, 22.791], [0.362, 6.474, 15.373], [3.629, 2.463, 15.3], [0.227, 8.392, 21.261], [8.845, 8.559, 16.943], [7.226, 3.148, 21.268], [9.021, 4.636, 18.616], [7.228, 6.956, 22.793], [3.727, 3.144, 21.264], [2.441, 4.112, 16.938], [5.767, 9.957, 18.688], [0.228, 1.703, 22.79], [8.975, 5.809, 22.368], [5.479, 2.03, 20.979], [10.459, 0.426, 18.517], [3.894, 7.52, 17.289], [5.477, 5.808, 22.369], [8.976, 2.031, 20.977], [0.225, 4.513, 22.736], [5.047, 1.094, 17.91], [3.637, 2.313, 17.366], [7.52, 0.425, 18.269], [1.976, 7.277, 20.975], [8.413, 3.502, 13.696], [7.226, 8.397, 21.265], [9.825, 3.433, 12.334], [1.662, 5.9, 13.56], [7.159, 3.435, 19.155], [6.813, 2.088, 17.81], [10.176, 10.03, 9.367], [2.17, 0.954, 17.479], [8.59, 8.584, 10.698], [7.335, 5.669, 12.758], [0.069, 1.878, 16.919], [7.847, 5.985, 15.553], [9.57, 4.772, 15.068], [10.168, 0.149, 15.498], [8.513, 9.435, 15.15], [0.922, 0.77, 11.814]]}, "structure_after_r2SCAN": {"cell_angstrom": [10.5, 10.5, 28.0], "elements": "O Si O O O O O O O O O O O Si Si Si O O Si Si O O O O Si Si O Si Si O Si O Si O O O O Si O Si Si O O O Si O O O O O Si O O O O O O O Si O Si O Si O O Si Si Si Si O O O Hf O O Hf Hf O O O O O O O O O O O O Hf O O O Hf O Hf O O O O O O Hf O Hf O O Hf Hf Hf O O Hf O O O Hf Hf O O O O Hf O Hf Hf O Hf O Hf O Hf O O Hf Hf O O O Hf O O O Hf Li Li O Li Li O O O Dy O Dy O Li Li", "tags": "01100111000100001100110111110001100100111000001010010110000111100011001111121122222111212221111211212221112211212222112211212122112221122211121211111111111111", "positions_angstrom": [[9.02, 7.674, 6.088], [8.999, 9.611, 11.868], [3.379, 7.573, 10.73], [6.569, 7.898, 8.698], [5.704, 0.952, 7.74], [5.574, 8.652, 11.496], [5.731, 4.075, 14.34], [2.479, 1.648, 9.864], [7.184, 9.766, 6.15], [5.627, 4.313, 5.522], [6.888, 3.154, 7.407], [1.911, 4.328, 10.385], [9.786, 10.264, 6.048], [10.114, 6.482, 6.426], [3.222, 9.884, 6.368], [6.782, 3.162, 5.779], [9.79, 9.079, 13.192], [2.743, 4.03, 14.054], [4.653, 4.762, 6.788], [9.652, 3.538, 6.063], [5.59, 6.219, 10.383], [1.417, 0.195, 13.652], [3.261, 10.345, 7.92], [5.726, 2.629, 9.769], [7.04, 3.897, 13.313], [2.067, 7.724, 9.84], [1.73, 9.402, 9.736], [0.41, 9.617, 14.319], [9.175, 4.836, 8.685], [6.327, 1.685, 5.288], [5.993, 0.391, 6.216], [6.862, 10.213, 9.872], [4.808, 7.224, 11.427], [0.166, 2.249, 5.921], [3.303, 5.57, 6.363], [0.335, 4.997, 12.466], [5.41, 5.811, 7.754], [2.508, 6.942, 6.78], [6.908, 7.891, 15.118], [5.319, 2.354, 11.301], [7.659, 8.895, 9.393], [2.224, 7.022, 8.373], [3.272, 8.268, 6.288], [9.987, 6.098, 8.018], [8.67, 9.215, 6.579], [1.891, 0.118, 5.747], [9.88, 0.159, 11.063], [4.352, 3.371, 7.624], [5.181, 0.765, 11.601], [10.084, 5.055, 5.616], [0.534, 0.724, 6.45], [9.87, 4.567, 10.103], [1.067, 7.062, 6.069], [1.386, 2.351, 12.107], [6.528, 2.95, 12.111], [8.748, 9.251, 8.2], [8.274, 3.358, 5.207], [9.363, 3.619, 7.646], [5.638, 2.512, 8.213], [3.881, 3.017, 11.57], [6.26, 10.085, 11.399], [4.711, 6.682, 12.919], [0.626, 5.254, 10.941], [4.597, 10.316, 5.648], [0.81, 0.624, 8.08], [6.348, 6.304, 8.954], [2.382, 2.905, 10.98], [1.441, 7.106, 15.76], [2.168, 0.381, 8.97], [7.698, 5.417, 8.949], [7.538, 10.167, 12.391], [0.894, 6.837, 10.539], [7.198, 6.899, 17.013], [1.836, 7.851, 17.211], [7.169, 7.924, 19.311], [1.912, -0.033, 22.503], [8.92, 9.024, 18.794], [5.187, 5.876, 16.239], [3.661, 6.366, 22.934], [3.661, 9.172, 22.875], [7.16, 9.174, 22.883], [7.163, 1.116, 22.933], [3.662, 3.923, 22.88], [0.258, 2.782, 19.23], [3.631, 2.807, 19.294], [9.004, 3.008, 17.124], [8.902, 3.97, 20.927], [0.189, 7.976, 19.36], [8.91, 6.691, 21.119], [8.911, -0.031, 22.505], [5.41, 9.218, 20.921], [5.157, 3.233, 17.129], [2.877, 6.287, 15.684], [1.636, 9.246, 18.774], [1.323, 8.318, 14.694], [1.912, 5.217, 22.507], [0.058, 5.194, 18.422], [0.487, 2.533, 15.174], [8.901, 9.218, 20.921], [3.73, 5.458, 18.665], [7.16, 3.925, 22.888], [5.411, 3.969, 20.926], [5.413, -0.032, 22.506], [5.472, 8.129, 17.342], [5.533, 4.163, 18.821], [3.603, 8.36, 19.137], [3.661, 1.114, 22.933], [0.162, 2.554, 21.407], [2.027, 2.154, 14.137], [1.748, 4.234, 18.822], [1.909, 3.965, 20.924], [7.211, 5.288, 18.432], [3.664, 7.803, 21.404], [1.912, 1.439, 21.115], [5.412, 6.69, 21.121], [1.909, 9.214, 20.92], [6.186, 6.31, 14.297], [4.031, 4.174, 15.544], [0.159, 9.173, 22.872], [0.162, 6.366, 22.933], [0.355, 6.011, 15.416], [3.588, 1.976, 15.407], [0.162, 7.802, 21.403], [8.807, 8.006, 17.097], [7.162, 2.559, 21.41], [8.943, 4.052, 18.787], [7.163, 6.367, 22.935], [3.662, 2.554, 21.407], [2.386, 3.576, 17.078], [5.702, 9.418, 18.842], [0.163, 1.114, 22.932], [8.91, 5.22, 22.51], [5.414, 1.441, 21.121], [10.392, -0.137, 18.62], [3.812, 7.003, 17.426], [5.413, 5.218, 22.511], [8.912, 1.442, 21.119], [0.16, 3.924, 22.878], [4.994, 0.547, 18.034], [3.597, 1.771, 17.471], [7.458, -0.138, 18.438], [1.912, 6.688, 21.117], [8.447, 3.278, 13.773], [7.161, 7.808, 21.407], [9.858, 3.319, 12.421], [1.558, 5.429, 13.763], [7.086, 2.858, 19.297], [6.769, 1.518, 17.935], [10.2, 9.973, 9.404], [2.119, 0.434, 17.631], [8.562, 8.451, 10.685], [7.29, 5.444, 12.89], [0.036, 1.361, 17.062], [7.755, 5.522, 15.7], [9.502, 4.318, 15.374], [10.089, -0.302, 15.576], [8.489, 8.931, 15.387], [0.939, 0.529, 11.89]]}, "notes_on_the_results": {"known_limit": "Where our DFT code holds a lanthanide's 4f shell in the core, it uses pslibrary's PAW files with an added f projector. That projector was set by agreement with VASP, so a repeat in VASP isn't wholly independent. "}, "run_times": ["melt and quench of 2 cells with the learned potential PET-MAD, 64 runs (158 atoms): 2,567 to 4,824 s each on 4 vCPUs (AMD EPYC, Intel Xeon).", "r²SCAN relaxation in our DFT code, 128 runs (158 atoms): 110 to 700 s each on 16 vCPUs (AMD EPYC, Intel Xeon).", "HSE06 single point in our DFT code, 4 runs (158 atoms): 462 to 659 s each on 16 vCPUs (AMD EPYC)."]}